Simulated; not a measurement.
{"formula": "K2SbClF6", "space_group": "P1", "property": "band gap", "method": {"name": "HSE06, without phonons or spin–orbit coupling, but for the values that name the coupling", "program": "dft", "known_error": "In our tests on 31 oxides and halides of Zn, Cd, Ga, In, Ge, Sn or Sb, HSE06's gap was nearly always narrower than the measured one, by 0.55 eV on average."}, "notes": ["The change that spin–orbit coupling makes to the gap is from HSE06 made self-consistent with it.", "Coordinates of k are in the reciprocal axes of the conventional cell."], "caution": "The crystal's structure or ground state is in some doubt; see the notes after the results.", "structure": {"cell": {"a": 5.461, "b": 5.567, "c": 7.796, "alpha": 69.97, "beta": 65.95, "gamma": 84.18}, "sites": [["K", "1a", 0, 0, 0], ["K", "1a", 0.2464, 0.379, 0.3943], ["Sb", "1a", 0.6589, 0.7325, 0.6898], ["Cl", "1a", 0.8566, 0.4157, 0.1886], ["F", "1a", 0.4588, 0.0259, 0.632], ["F", "1a", 0.4088, 0.5402, 0.673], ["F", "1a", 0.4508, 0.6879, 0.9625], ["F", "1a", 0.8884, 0.7933, 0.4179], ["F", "1a", 0.9128, 0.9336, 0.698], ["F", "1a", 0.8437, 0.4293, 0.7528]], "relaxed_in": "r²SCAN", "starting_structure": "a calculated one from the Alexandria database"}, "values": {"band_gap_eV": 3.78, "gap_type": "indirect", "valence_top_at": "zone-boundary point k = (0.5, 0.5, 0.5)", "conduction_bottom_at": "Γ", "least_direct_gap_eV": 3.94, "least_direct_gap_at": "Γ", "band_gap_with_spin_orbit_eV": 3.78, "least_direct_gap_with_spin_orbit_eV": 3.92}, "ground_state": {"method": "r²SCAN", "program": "dft", "energy_above_hull_meV_per_atom": 49, "band_gap_eV": 2.9, "band_gap_with_spin_orbit_eV": 2.9, "magnetic_order": "none"}, "notes_on_the_results": {"notes": ["The remaining notes are on the crystal's structure and ground state.", "The crystal's relaxation moved far from the starting structure."]}, "run_times": {"this_property": ["HSE06 single point with band energies, 2 runs (10 atoms): 8 s (3×3×3 k-mesh, bands at 1 k-point) and 32 s (48 k-points, bands at 4 k-points) on 16 vCPUs (Intel Xeon).", "HSE06+SOC single point with band energies (10 atoms, 3×3×3 k-mesh, bands at 1 k-point): 3.2 min on 16 vCPUs (Intel Xeon).", "Together these used 61 vCPU-minutes."]}}